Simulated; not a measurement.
{"formula": "In2GeTe4", "space_group": "I-42m", "property": "electric field gradients and quadrupole couplings", "method": {"name": "r²SCAN+rVV10", "program": "dft", "known_error": "In our tests on 74 crystals, 83 quadrupole couplings of various elements lay typically 10% from the measured ones, and within 25% four times in five, though small ones can be far off."}, "notes": ["The gradients are for atoms at rest. Vzz is the tensor's principal value of largest size. A coupling is the size of eQVzz/h, for the isotope's tabulated quadrupole moment Q (Stone, IAEA, INDC(NDS)-0833, 2021).", "Spin–orbit coupling is left out, which can move the gradients at and beside In and Te. In our tests it moved some heavy elements' by next to nothing, and Bi's in Bi₂Se₃ by over half."], "caution": "Some of these results are doubtful; see the notes after them.", "structure": {"cell": {"a": 6.245, "c": 12.823}, "sites": [["In", "4d", 0, 0.5, 0.25], ["Ge", "2a", 0, 0, 0], ["Te", "8i", 0.2165, 0.2165, 0.3846]], "relaxed_in": "r²SCAN+rVV10", "starting_structure": "a calculated one from the Alexandria database"}, "values": {"sites": {"In": {"Vzz_1e21_V_per_m2": -0.35, "asymmetry": 0.0, "Vzz_axis": "along c", "isotope": "115In", "quadrupole_coupling_size_MHz": 6.51, "highest_NQR_line_MHz": 1.08}, "Ge": {"Vzz_1e21_V_per_m2": -0.48, "asymmetry": 0.0, "isotope": "73Ge", "quadrupole_coupling_size_MHz": 2.29, "highest_NQR_line_MHz": 0.382}, "Te": {"Vzz_1e21_V_per_m2": -22.3, "asymmetry": 0.51}}}, "ground_state": {"method": "r²SCAN+rVV10", "program": "dft", "energy_above_hull_meV_per_atom": 114, "magnetic_order": "none"}, "notes_on_the_results": {"notes": ["By Löwdin's projections, In's p orbital along the axis of Vzz holds 0.58 electrons, and the two across it 0.58 each on average. These counts move charge from anions to cations, so they compare only between sites with like neighbours, and to about 0.03 electron. In our tests an imbalance of under 0.2 electron followed the gradient poorly.", "At Ge and Te, a coarser mesh of k-points may change the gradient by up to a quarter, or by 0.04 × 10²¹ V/m² where it is small.", "The remaining notes are on the crystal's structure and ground state.", "The ground state's bands, in r²SCAN+rVV10, touch or overlap only slightly, and that functional can close a real gap."]}, "run_times": {"this_property": ["r²SCAN+rVV10 single point with electric field gradients, 2 runs (7 atoms): 20 s (800 k-points) and 23 s (1,600 k-points) on 16 vCPUs (AMD EPYC).", "r²SCAN+rVV10 single point (7 atoms, 392 k-points): 38 s on 4 vCPUs (AMD EPYC).", "Together these used 14 vCPU-minutes."]}}